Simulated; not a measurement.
{"formula": "Y4PtS2", "space_group": "Cmcm", "property": "Bader charges", "method": {"name": "r²SCAN, with Bader's analysis of the density", "program": "our DFT code", "known_error": "In our tests on over 100 crystals, our DFT code's and VASP's mean charges of an element differed by 0.01 e in the median, and by about 0.3 e at most, in perchlorates, where our DFT code's match a calculation with all the electrons."}, "notes": ["Sites are numbered by element in the order of the structure's list, and are given only where an element's atoms differ by 0.05 e or more.", "A Bader charge is not an oxidation state: in a salt it's usually smaller, and in an alloy it also counts how the atoms share the space.", "Our own script averages the atoms' charges, and gives any maximum of the density on a bond between two like atoms of a non-metal or metalloid to those atoms.", "Electrons between the atoms, as in an electride, count as an atom's unless the density has a maximum there.", "The values leave out spin–orbit coupling."], "caution": "The crystal's structure or ground state is in some doubt; see the notes after the results.", "values": {"mean_charges_e": {"Y": 1.58, "Pt": -2.91, "S": -1.7}, "charges_of_unlike_sites_e": {"Y1": 1.68, "Y2": 1.53, "Y3": 1.55}, "mean_basin_volumes_Å3": {"Y": 17.8, "Pt": 41.0, "S": 27.3}}, "structure": {"cell": {"a": 3.829, "b": 12.783, "c": 13.631}, "sites": [["Y", "4a", 0, 0, 0], ["Y", "4c", 0, 0.4473, 0.25], ["Y", "8f", 0, 0.2821, 0.6246], ["Pt", "4c", 0, 0.1099, 0.25], ["S", "8f", 0, 0.3618, 0.0614]], "relaxed_in": "r²SCAN", "starting_structure": "a calculated one from the Alexandria database"}, "ground_state": {"method": "r²SCAN", "program": "our DFT code", "energy_above_hull_meV_per_atom": 13, "magnetic_order": "ferromagnetic", "kind_of_order_is_decided_in_this_method": false}, "notes_on_the_results": {"notes": ["The remaining notes are on the crystal's structure and ground state.", "The magnetic order is undecided, since the lowest states are too close to rank with confidence. DFT often gives a metal weak moments that the real one lacks, so this one's may not be real."]}, "run_times": {"this_property": ["Our DFT code, r²SCAN single point with Bader charges (14 atoms, 324 k-points, spin-polarised): 48 s on 16 vCPUs (AMD EPYC)."]}}